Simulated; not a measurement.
{"formula": "SrMnO3", "space_group": "P6_3/mmc", "property": "magnetic ordering temperature, exchange couplings and magnons", "method": {"name": "r²SCAN linear response, with a classical Monte Carlo", "program": "The DFT code and UppASD 6.0.2"}, "notes": ["The spins are turned slightly, with all the electrons free to relax, and the energy is mapped on E = −Σ J e·e over pairs of unit vectors, so a positive J favours parallel spins.", "The magnons are from linear spin-wave theory without anisotropy.", "The response leaves out the U with which the crystal was relaxed.", "The Curie–Weiss temperature is much rougher than an ordering temperature, and can have the wrong sign where couplings compete.", "A coupling's neighbours are the number of such pairs that an atom of its first site has, on average.", "With the same couplings, quantum spins S would have mean-field and Curie–Weiss temperatures (S + 1)/S times as large as these classical ones.", "An element's sites are numbered as they come in the structure.", "The remaining notes are on the crystal's structure and ground state.", "In our tests on oxides, the gap in r²SCAN with a U missed measured ones by 0.5 eV on average, and was about as often too wide as too narrow.", "r²SCAN+U can choose the wrong magnetic order, or give one to a crystal that really has none."], "values": {"neel_temperature_K": 171, "mean_field_temperature_K": 290, "curie_weiss_temperature_K": -372, "model_keeps_the_order": true, "magnon_bandwidth_meV": 70, "fastest_magnon_speed_km_per_s": 12, "mean_spins_with_what_they_induce_μB": {"Mn1": 2.86, "Mn2": 2.91}, "chief_couplings": [{"pair": "Mn2–Mn2", "distance_Å": 2.51, "neighbours": 1, "spins": "opposed", "J_meV": -13.7}, {"pair": "Mn2–Mn2", "distance_Å": 5.23, "neighbours": 3, "spins": "parallel", "J_meV": -3.2}, {"pair": "Mn2–Mn2", "distance_Å": 5.43, "neighbours": 6, "spins": "parallel", "J_meV": -0.8}, {"pair": "Mn1–Mn2", "distance_Å": 3.77, "neighbours": 6, "spins": "opposed", "J_meV": -18.8}, {"pair": "Mn1–Mn1", "distance_Å": 5.43, "neighbours": 6, "spins": "parallel", "J_meV": -1.1}]}, "structure": {"cell": {"a": 5.427, "c": 13.398}, "sites": [["Sr", "2b", 0, 0, 0.25], ["Sr", "4f", "1/3", "2/3", 0.0886], ["Mn", "2a", 0, 0, 0], ["Mn", "4f", "1/3", "2/3", 0.6565], ["O", "6h", 0.5145, 0.029, 0.25], ["O", "12k", 0.1647, 0.3294, 0.5811]], "relaxed_in": "r²SCAN+U (U = 1.7 eV on Mn)", "starting_structure": "a calculated one from the Materials Project"}, "measured": ["The measured magnetic order is antiferromagnetic (quoted by Dung et al., Scientific Reports, 2019).", "The measured Néel temperature is 235 K, by magnetic susceptibility (quoted by Bazuev et al., Journal of Materials Chemistry C, 2019).", "A real order can be non-collinear, or repeat over a longer distance than any of the few arrangements that are calculated."], "ground_state": {"method": "r²SCAN+U", "program": "dft", "energy_above_hull_meV_per_atom": 7, "magnetic_order": "antiferromagnetic"}, "notes_on_the_results": {"notes": ["In this calculation it is an insulator.", "All of one atom's couplings add up to: Mn1 +104, Mn2 +55.5 meV. In such a sum each counts as positive where it favours this order. The model fades them out between 7 and 14 Å, and each sum is of the faded ones, though the chief couplings are given whole. In the model, parallel spins lie 84 meV per spin above this order, with the structure held.", "In the model this order is stable against every small turn, so no spiral, canting or other order lies lower.", "The response is on a k-mesh of 81 points, with a smearing of 0.05 eV.", "For Cr, Mn, Fe and Ni, r²SCAN's couplings are usually too strong (judging by Alaei et al., arXiv:2504.15764). Classical spins order too low, which partly hides that in the temperature.", "The remaining notes are on the crystal's structure and ground state.", "The crystal lies 7 meV per atom above another structure of this formula, one from the Materials Project in space group C222_1."]}, "run_times": {"this_property": ["r²SCAN single point (30 atoms, 50 k-points, spin-polarised, light settings): 25 s on 4 vCPUs (AMD EPYC).", "r²SCAN single point with exchange couplings (30 atoms, 81 k-points, spin-polarised): 4.3 min on 16 vCPUs (Intel Xeon).", "UppASD, classical Heisenberg Monte Carlo temperature scan with the model's ground state and spin waves (6 spins and 552 couplings per cell, supercells of some thousands of spins): 1.8 min on 2 vCPUs (AMD EPYC).", "Together these used 74 vCPU-minutes."]}}